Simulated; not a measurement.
{"fragment": "cyclo[CCH2CH2CH(O)CHCH2CH2CH]", "formula": "C8H11O", "face": "Ru(0001)", "about": "Part of a network of reactions for the thermal atomic layer deposition of Ru on itself. The slab was cut from the crystal at rev-vdW-DF2's lattice (a = 2.711, c = 4.276 Å), and is 6.4 Å thick, with its lowest 50% of atoms held. In rev-vdW-DF2's tests of this slab with Cl, CO and an adatom, a finer k-mesh than the energies' moved an energy of adsorption by up to 0.01 eV (0.5%), a wider cell (where the site was the same) by 0.01 eV (0.6%), and more held layers by 0.07 eV (3.3%), where the percentages are of those energies' mean size.", "method": "Plane-wave PAW DFT. rev-vdW-DF2 made the structures and vibrations, from starts that learned potentials proposed, and r²SCAN+rVV10, optB88-vdW and RPBE are single points on those structures. optB88-vdW is close kin to rev-vdW-DF2, so their agreement shows little, and RPBE has no dispersion, so it binds large fragments too weakly. A star marks what is adsorbed. Each fragment is alone in its cell on a clean face, where a film that grows is crowded and rough. Energies are electronic, with no zero-point energy unless they say so. The slab is Ru64, with its lowest 32 atoms held, in a cell of 1.02 nm² by 25 Å, with a dipole correction. Its k-mesh is 2×2 shifted for structures and 3×3 shifted for energies, which are extrapolated from a Gaussian smearing of 0.2 eV. Each energy had a search for lower electronic states. rev-vdW-DF2's also tested for a magnet, and the other methods have spin only where it found one. Free molecules and solids were relaxed in rev-vdW-DF2 too, in cells and meshes of their own, and each method has one cutoff for them and the slab. Atoms count as bonded within 1.22 times the sum of their covalent radii plus 0.1 Å, and hollows of different stacking aren't told apart. Wavenumbers are with the slab held still, so by the reduced mass the stretch of a bond to one of its atoms is too low, by up to about half where that atom is much the lighter.", "search": "The learned potential PET-MAD relaxed 112 starts, which were made by docking it at random sites. It then tried 96 changes to the lowest. Another learned potential relaxed 144 more starts. DFT relaxed 5 of the proposed structures.", "known_errors": ["Against 9 binding energies of H, O and small molecules on Ru, Rh and Ir, derived from measurements, the mean absolute error was 0.33 eV (29% of the mean size) in rev-vdW-DF2, 0.49 (43%) in r²SCAN+rVV10, 0.33 (29%) in optB88-vdW and 0.29 (25%) in RPBE. In rev-vdW-DF2, all of them were too strong. RPBE's error is mostly that of NH₃ and two alkanes, which it binds too weakly or not at all. In rev-vdW-DF2, 7 differences between them of over 0.2 eV (0.61 on average) were 25% off, and 100% had the right sign. So rev-vdW-DF2 missed our pass mark (0.2 eV and 25%, with differences under 50% off and 85% right in sign). Trends between faces are barely tested. No measured case had a halogen, a precursor or a large ligand, or was on Mo or a compound.", "A random 75 early fragments were searched again, about three times as hard and from another seed. In rev-vdW-DF2 that found a state over 0.1 eV lower (3% of a mean formation energy) in 6 of them, by at most 0.8 eV. The larger ones among them had had about 50 to 65 starts on PET-MAD, where later ones have 112."], "first_starts_that_became_something_else_on_PET-MAD": {"cyclo[C(O)CH2CH2CCHCH2CH2CH]* + H*": 17, "cyclo[CCCH2CH2CH(O)CHCH2CH2]* + H*": 10, "[C]1[CH][CH2][CH2][CH]2[O][CH]2[CH2][CH2]1*": 8, "[CH]1[CH2][CH2][CH][CH]2[CH2][CH2][C]1[O]2*": 4, "others": 17}, "formation_energy_eV": {"reaction": "H2O(g) + 8 CH4(g) → cyclo[CCH2CH2CH(O)CHCH2CH2CH]* + 11.5 H2(g)", "rev-vdW-DF2": 6.35, "r²SCAN+rVV10": 6.98, "optB88-vdW": 6.49, "RPBE": 10.0, "range": "3.65 eV, 49% of their mean size (0.63 eV without RPBE)", "signs": "agree"}, "in_rev-vdW-DF2": {"bonded": "O to 1 Ru; C to 2 Ru (×3); H to 1 Ru (×2)", "bonds_to_the_slab_Å": {"O1–Ru(s)": [1.97], "C4–Ru(s)": [2.18, 2.38], "H5–Ru(s)": [1.85], "C12–Ru(s)": [2.23, 2.28], "H13–Ru(s)": [1.85], "C14–Ru(s)": [2.06, 2.15]}, "own_bonds_Å": {"O1–C2": 1.41, "C2–C4": 1.54, "C4–H5": 1.19, "C4–C6": 1.53, "C6–C9": 1.53, "C9–C12": 1.52, "C12–H13": 1.19, "C12–C14": 1.44, "C14–C15": 1.51, "C2–C18": 1.54, "C15–C18": 1.53}, "bader_charge_e": -1.04, "bader_charges_e": {"O1": -0.98, "C2": 0.54, "C4": -0.2, "C6": 0.03, "C9": 0.05, "C12": -0.21, "C14": -0.3, "C15": 0.04, "C18": 0.04}, "work_function_eV": {"clean": 5.3, "with_it": 4.15}, "d_band_centre_of_the_bonded_atoms_when_clean_eV": -1.46, "largest_move_of_a_slab_atom_Å": 0.32, "wavenumbers_cm-1": "94 101 149 195 210 225 261 297 324 343 358 417 441 501 519 607 649 682 763 789 815 827 872 898 924 942 977 1011 1032 1049 1066 1086 1143 1167 1172 1199 1235 1250 1256 1267 1279 1299 1322 1380 1408 1410 1425 1449 1483 2035 2078 2570 2770 2788 2888 2896 2937 2951 2977 2995", "poses_and_their_eV_above_it_on_the_structures_mesh": [["O to 1 Ru; C to 2 Ru (×3); H to 1 Ru (×2)", 0.0], ["O to 1 Ru; C to 2 Ru (×2); H to 1 Ru (×2); C to 1 Ru", 0.1], ["O to 2 Ru; C to 1 Ru (×2); C to 2 Ru", 0.44], ["O to 3 Ru; C to 2 Ru (×2); H to 1 Ru (×2); C to 1 Ru", 0.45]], "structure_Å": "O1 0.00 0.00 1.97; C2 -0.15 1.14 2.78; H3 0.64 1.07 3.57; C4 0.09 2.44 2.01; H5 1.26 2.36 1.84; C6 -0.01 3.71 2.87; H7 0.53 3.58 3.83; H8 0.53 4.53 2.34; C9 -1.46 4.16 3.10; H10 -1.87 3.76 4.04; H11 -1.50 5.25 3.18; C12 -2.33 3.72 1.94; H13 -3.16 4.55 1.78; C14 -2.85 2.39 1.73; C15 -2.76 1.22 2.68; H16 -2.91 0.25 2.11; H17 -3.65 1.23 3.34; C18 -1.50 1.07 3.53; H19 -1.49 1.82 4.34; H20 -1.53 0.08 4.02; Ru(s) 0.03 0.17 0.01; Ru(s) -1.26 2.63 0.30; Ru(s) 1.37 2.55 0.01; Ru(s) -2.68 4.92 0.03; Ru(s) -4.02 2.49 0.04"}, "run_times": ["a search for a fragment's poses with the learned potential PET-MAD (84 atoms): 881 s on 16 vCPUs (Intel Xeon).", "relaxations with a learned potential, and not DFT (84 atoms): 23 s on one shared H100.", "rev-vdW-DF2 relaxation of a slab, 6 runs (64 to 84 atoms): 29 to 384 s each on 16 vCPUs (AMD EPYC, Intel Xeon).", "rev-vdW-DF2 single point on a slab, with a search for lower electronic states, 3 runs (64 to 84 atoms): 18 to 471 s each on 16 vCPUs (AMD EPYC, Intel Xeon).", "r²SCAN+rVV10 single point on a slab, with a search for lower electronic states, 2 runs (64 to 84 atoms): 115 to 140 s each on 16 vCPUs (AMD EPYC).", "optB88-vdW single point on a slab, with a search for lower electronic states, 2 runs (64 to 84 atoms): 35 to 218 s each on 16 vCPUs (AMD EPYC, Intel Xeon).", "RPBE single point on a slab, with a search for lower electronic states, 2 runs (64 to 84 atoms): 31 to 35 s each on 16 vCPUs (AMD EPYC).", "rev-vdW-DF2 force constants of an adsorbate by finite differences in the DFT code, 4 runs (84 atoms): 392 to 1,129 s each on 16 vCPUs (AMD EPYC, Intel Xeon)."]}